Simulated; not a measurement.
{"formula": "SrMg2PtGe", "space_group": "I4mm", "property": "optical response and colour of a metal", "method": {"name": "r²SCAN", "program": "dft", "known_error": "In our tests on 21 metals, its reflectance near 633 nm missed the measured one by 4 percentage points in the median, but by 19 to 28 in copper, TiN and AuAl₂, and in an earlier test by 38 in VN."}, "notes": ["The spectrum is that of independent particles, without local fields or spin–orbit coupling. The free electrons' damping isn't calculated, but taken as 0.1 eV. The transitions between bands are smeared by 0.1 eV, and their lifetimes, which would smooth peaks and dips, are left out.", "A reflectance is a flat surface's at normal incidence, and the colour is that of its mirror reflection in daylight. They and ε are means over polarisations. The film is free-standing and has that mean ε, and the sunlight is AM1.5G. The sphere is far smaller than the wavelength, and a value for a range is a mean over photon energy.", "The lowest plasmon is taken as the first energy at which ε₁ rises through zero with an ε₂ under 2, or under 5 if that zero is sharp. The strongest peak of energy loss can lie far higher. Over 8 eV ε₁ often grazes zero, so the plasmon can be many eV wide, and another zero could have counted. Its energy hasn't been tested against measurement."], "structure": {"cell": {"a": 4.455, "c": 11.32}, "sites": [["Sr", "2a", 0, 0, 0], ["Mg", "4b", 0, 0.5, 0.2474], ["Pt", "2a", 0, 0, 0.3829], ["Ge", "2a", 0, 0, 0.6016]], "relaxed_in": "r²SCAN", "starting_structure": "a calculated one from the Open Quantum Materials Database"}, "values": {"unscreened_plasma_energy_of_free_electrons_eV": 4.49, "least_unscreened_plasma_energy_over_polarisations_eV": 3.32, "polarisation_of_plasmon_and_onset": "along c", "lowest_plasmon_eV": 11.4, "interband_onset_eV": null, "reflectance_percent": {"450 nm": 55, "550 nm": 53, "633 nm": 53, "650 nm": 53}, "permittivity_at_633_nm": {"ε1": -0.83, "ε2": 17}, "interband_ε2": {"0.5 eV": 19, "0.75 eV": 14, "1 eV": 14, "1.25 eV": 17, "1.5 eV": 19, "2 eV": 17, "3 eV": 11, "5 eV": 4.5}, "plasmonic_quality_−ε1/ε2_at_633_nm": 0.05, "colour_CIELAB": {"L*": 78, "a*": -1, "b*": -2, "C*": 2}, "sunlight_absorbed_by_an_opaque_piece_percent": 45, "daylight_through_a_10_nm_film_percent": 29, "width_of_hyperbolic_range_eV": 0.0, "absorption_of_a_small_sphere_in_water_um2_per_um3": {"400 to 700 nm": 18, "700 to 1350 nm": 5.9}, "mean_interband_ε2_from_800_to_2500_nm": 16}, "ground_state": {"method": "r²SCAN", "program": "dft", "energy_above_hull_meV_per_atom": 50, "magnetic_order": "none"}, "notes_on_the_results": {"notes": ["The free electrons' plasma energy is 4.49 eV (3.3 across c and 6.2 along c). The plasmon is given for light polarised along c, where the crystal conducts best. With the transitions between bands, the lowest plasmon lies at 11.40 eV, where that polarisation's ε₁ rises through zero and ε₂, with the free electrons' part, is 0.84.", "Up to 8 eV, the mean ε₂ of the transitions between bands has a local peak of 20 at 1.4 eV. For light polarised along c, the ε₂ of the transitions between bands is already over 1 at 0.3 eV, the lowest energy that is looked at, so no onset is given. A clear window, in which it stays under 1 just above the plasmon, is looked for only where the plasmon lies under 5 eV.", "At 633 nm, by axis, ε is 5.3 + 16i across c and −13 + 20i along c. Depending on the polarisation, it reflects 45% across c and 68% along c, a contrast of 23 points.", "Between 0.5 and 5 eV, a small sphere of it in water absorbs with its most prominent peak at 4.58 eV, where its cross-section for each volume is 108 μm² per μm³ and ε is −3.2 + 2.8i for the polarisation that absorbs most. The sphere's plasmon needs ε₁ near −3.5 and a small ε₂.", "From 0.79 eV to 2.58 eV, ε₁ is negative for one polarisation and positive for another. But to count as hyperbolic it has to be larger in size than ε₂ in both, and no such range is 0.05 eV wide. Within that stretch it comes nearest at 1.19 eV, where ε is 9.6 + 15i across c and −14 + 20i along c."]}, "run_times": {"this_property": ["r²SCAN single point with independent-particle optics (5 atoms, 512 k-points, 76 bands, k·p interpolation between the k-points): 84 s on 4 vCPUs (Intel Xeon)."]}}